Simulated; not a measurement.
{"formula": "Ag2HgGeS4", "space_group": "I-42m", "property": "point defect", "of": {"defect": "Ag vacancy"}, "method": {"name": "HSE06 supercell at one k-point, with the atoms held where r²SCAN left them after a search in PBEsol, and corrected for its size", "program": "VASP 6.6.1, with our DFT code for the band gap and the permittivities, and pydefect 0.10.1 for the correction"}, "notes": ["Charges from +1 to −1 were calculated, in a supercell of 48 atoms whose images lie 10.6 Å apart. There, at one mean-value k-point, away from Γ, VASP relaxed eight defect structures with PBEsol, and then, with r²SCAN, the best at each charge that the defect held. A relaxation stops, often at its first step in the second functional, once it is predicted to gain under 4 meV more in the first or 8 meV in the second, and that gain is counted. One that runs out of steps may have up to 50 meV left. The size correction (after Kumagai and Oba) uses a static permittivity of 10.2 to 15.4 by axis, from our DFT code's perturbation theory with r²SCAN. That functional gives this crystal a direct gap of only 0.55 eV, so the permittivity is a rough one, from a coarse k-mesh that avoids the points of high symmetry.", "Only the nearest neighbours are listed, so longer bonds may be left out.", "The remaining notes are on the crystal's structure and ground state.", "r²SCAN puts Cu's and Ag's filled d levels too high, so such a compound's gap is typically 0.6 to 1.1 eV too narrow, and can close."], "values": {"host_band_gap_eV": 1.23, "stable_charges": [1, -1], "further_charges_may_be_stable": true, "transition_levels": [{"charges": "+1/-1", "above_valence_band_eV": 0.13, "below_conduction_band_eV": 1.09}]}, "structure": {"cell": {"a": 5.627, "c": 11.701}, "sites": [["Ag", "4d", 0, 0.5, 0.25], ["Hg", "2a", 0, 0, 0], ["Ge", "2b", 0, 0, 0.5], ["S", "8i", 0.2232, 0.2232, 0.3837]], "relaxed_in": "r²SCAN", "starting_structure": "a calculated one from the Alexandria database"}, "ground_state": {"method": "r²SCAN", "program": "our DFT code", "energy_above_hull_meV_per_atom": 11, "magnetic_order": "none"}, "notes_on_the_results": {"notes": ["VASP then ran HSE06 on two of the defect's structures and on the perfect cell, with the atoms held. Those are the states that were stable in r²SCAN or might become so, and the hybrid hasn't tested any other charge. The valence-band top is the perfect cell's highest level, moved by r²SCAN's step from its k-point to the true top, and the gap of 1.2 eV is HSE06's by our DFT code. These values leave out spin–orbit coupling, which narrows the ground state's gap by 0.03 eV.", "As the Fermi level rises through the gap, the defect's charge goes from +1 to −1. (+1/−1) lies 0.13 eV above the valence-band top and 1.09 eV below the conduction-band bottom. It takes more than one electron at once, but there the charge 0 lies 0.09 eV higher by a hydrogen-like estimate, so near that a negative U isn't shown.", "Counting from the valence-band top, the study from r²SCAN's energies, in the same gap, has (+1/−1) at 0.11 eV.", "At a charge of −1, its 4 nearest S (at first 2.54 Å away) move about 0.2 Å inwards. At a charge of +1, one S atom nearby moves 1.0 Å, and then has 1 S at 2.06 Å and 1 Ge at 2.40 Å, while one other S atom moves 1.0 Å.", "The remaining notes are on the crystal's structure and ground state.", "The crystal lies 11 meV per atom above another structure of this formula, one from the Materials Project in space group Pc."], "on_the_method": {"known_error": "This sort of defect wasn't checked systematically, but donors' levels deeper than 0.1 eV were 0.3 eV from measured ones on average, and anion vacancies' 0.5 eV."}}, "run_times": {"this_property": ["Our DFT code, HSE06 single point with band energies (8 atoms, 75 k-points, bands at 3 k-points): 53 s on 16 vCPUs (AMD EPYC).", "Our DFT code, r²SCAN single point with band energies (8 atoms, 5×5×5 k-mesh, bands at 4 k-points): 11 s on 4 vCPUs (AMD EPYC).", "Our DFT code, r²SCAN DFPT permittivity and Born charges with their ground state (8 atoms, 75 k-points): 4.5 min on 4 vCPUs (AMD EPYC).", "Our DFT code, r²SCAN DFPT Γ-point phonons with their ground state (8 atoms, 75 k-points): 8.2 min on 16 vCPUs (AMD EPYC).", "pydefect, finite-size charge corrections, 9 runs: 2 to 3 s each on 4 vCPUs (AMD EPYC), summing to 20 s.", "Its runs, timed or not, include those on the perfect crystal, and the semilocal search for the defect's structures."]}}